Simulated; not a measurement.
{"formula": "MgTi2O2(PO4)2", "space_group": "Fdd2", "property": "effective masses", "method": {"name": "r²SCAN without spin–orbit coupling or phonons, as the bare bands' conductivity masses, averaged over each edge's carriers at 300 K", "program": "The DFT code and BoltzTraP2 26.3.1"}, "notes": ["A carrier's mass is the harmonic mean over directions.", "The distance to the next band is the least at one k-point, among the states within 0.1 eV of the edge.", "Values are capped at 50 mₑ. A heavier mass is only rough, and the interpolation's noise can make it far too light.", "Coordinates of k are in the reciprocal axes of the conventional cell.", "The remaining notes are on the crystal's structure and ground state.", "In a wide-gap oxide of Ti, V, Nb, Ta, Mo or W, the gap in r²SCAN is typically 0 to 15% below the measured edge of absorption, by our tests."], "caution": "Some of these results are doubtful; see the notes after them.", "values": {"electron_mass_mₑ": 8.1, "electron_masses_by_direction_mₑ": {"along a": 5.0, "along c": 6.3, "along b": "over 50"}, "electron_density_of_states_mass_mₑ": 18, "effective_density_of_conduction_states_at_300_K_per_cm3": 2e+21, "conduction_bottom_at": "zone-boundary point k = (0.5, 0.5, 0.5)", "distance_to_the_next_conduction_band_eV": 0.0, "hole_mass_mₑ": 3.6, "hole_masses_by_direction_mₑ": {"along c": 1.5, "along a": 5.9, "along b": "over 50"}, "hole_density_of_states_mass_mₑ": 8.5, "effective_density_of_valence_states_at_300_K_per_cm3": 6.3e+20, "valence_top_at": "zone-boundary point k = (0.5, 0.5, 0.5)", "distance_to_the_next_valence_band_eV": 0.0}, "structure": {"cell": {"a": 10.992, "b": 17.492, "c": 7.373}, "sites": [["Mg", "8a", 0, 0, 0], ["Ti", "16b", 0.1217, 0.1588, 0.5878], ["P", "16b", 0.0113, 0.188, 0.0008], ["O", "16b", 0.0105, 0.1019, 0.4744], ["O", "16b", 0.0191, 0.3863, 0.6044], ["O", "16b", 0.0278, 0.166, 0.8011], ["O", "16b", 0.1052, 0.2583, 0.4963], ["O", "16b", 0.1151, 0.2325, 0.0789]], "relaxed_in": "r²SCAN", "starting_structure": "a calculated one from the Alexandria database"}, "ground_state": {"method": "r²SCAN", "program": "dft", "energy_above_hull_meV_per_atom": 91, "magnetic_order": "none"}, "notes_on_the_results": {"notes": ["Electrons, whose edge lies at the zone-boundary point k = (0.5, 0.5, 0.5): 5.03 mₑ along a, 6.31 along c and 73 along b, with a harmonic mean of 8.09. Their density-of-states mass, with all bands and valleys, is 18.2 mₑ. At the edge's own wavevector, the next band lies 0.10 eV higher. Among the states within 0.1 eV of the edge, that vertical distance falls to zero.", "Holes, whose edge lies at the zone-boundary point k = (0.5, 0.5, 0.5): 1.51 mₑ along c, 5.90 along a and 390 along b, with a harmonic mean of 3.59. Their density-of-states mass, with all bands and valleys, is 8.54 mₑ. At the edge's own wavevector, the next band lies 0.19 eV lower. Among the states within 0.1 eV of the edge, that vertical distance falls to zero.", "The remaining notes are on the crystal's structure and ground state.", "The crystal lies 91 meV per atom above another structure of this formula, one from the Materials Project in space group P2_1/c."], "on_the_method": {"known_error": "We have no test on bands as narrow as its electrons' and holes', whose masses depend strongly on the functional, and whose real carriers often hop as small polarons."}}, "run_times": {"this_property": ["r²SCAN single point with band energies, 5 runs (30 atoms, 32 k-points): from 13 s (bands at 40 k-points) to 82 s (bands at 320 k-points) on 16 vCPUs (AMD EPYC), summing to 4.2 min.", "r²SCAN single point with band energies (30 atoms, 32 k-points, bands at 2 k-points): 19 s on 4 vCPUs (AMD EPYC).", "BoltzTraP2, band interpolation and Boltzmann transport (30 atoms, 14 bands, 472 irreducible k-points): 7 s on 4 vCPUs (AMD EPYC).", "Together these used 68 vCPU-minutes."]}}